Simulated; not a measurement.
{"formula": "Na7O2Br3", "space_group": "I4/mmm", "property": "relaxed structure and formation energy", "method": {"name": "r²SCAN", "program": "dft", "known_error": "On oxides and halides in our tests, it missed measured formation enthalpies by 0.07 eV per atom and volumes by 1% on average. Its competing phases and elements may have used any of our builds. Put on one zero, their energies agreed within 0.13 meV per atom in nine of ten, but about one magnetic run in fifty ended in another state."}, "notes": ["A learned potential took the relaxation's first steps, and DFT finished it. No distortion of lower symmetry was looked for, except any that an order of spins or orbitals brings, so the crystal may be unstable against one.", "The hull is built from a list of measured and predicted phases of these elements, in the same method. Most of those were relaxed by a learned potential and then loosely by DFT, which in a few left the potential's cell as it was.", "A label such as Na1 counts that element's sites, in the structure's order.", "The formation energy is relative to bcc Na, O₂ molecules and solid Br₂.", "Our list of phases has no other structure of this formula, so none was compared.", "The gap in r²SCAN is typically 20 to 30% too narrow, by our tests."], "structure": {"cell": {"a": 4.508, "c": 23.898}, "sites": [["Na", "2a", 0, 0, 0], ["Na", "4e", 0, 0, 0.1895], ["Na", "8g", 0, 0.5, 0.0951], ["O", "4e", 0, 0, 0.0953], ["Br", "2b", 0, 0, 0.5], ["Br", "4e", 0, 0, 0.312]], "relaxed_in": "r²SCAN", "before_relaxation": {"source": "a calculated one, made by putting other elements into a structure from the Materials Project or the Crystallography Open Database and relaxing it with the learned potential PET-OMat", "space_group": "I4/mmm", "cell": {"a": 4.571, "c": 24.507}, "sites": [["Na", "2a", 0, 0, 0], ["Na", "4e", 0, 0, 0.1891], ["Na", "8g", 0, 0.5, 0.0951], ["O", "4e", 0, 0, 0.0951], ["Br", "2b", 0, 0, 0.5], ["Br", "4e", 0, 0, 0.3114]]}}, "values": {"formation_energy_eV_per_atom": -1.599, "energy_above_hull_meV_per_atom": 1, "cohesive_energy_eV_per_atom": 3.03, "band_gap_eV": 2.64, "gap_is_direct": true, "least_direct_gap_eV": 2.64, "density_g_per_cm3": 2.96, "volume_Å3_per_atom": 20.24, "magnetic_order": "none", "dimensions_of_bonding": 3, "is_polar": false, "nearest_neighbours_Å": {"Na–O": 2.25, "Na–Br": 2.93}, "neighbours": {"Na1": "2 O at 2.28 Å (180° apart), 4 Br at 3.19 Å and 8 Na at 3.20 Å [NaO₂Br₄ octahedron]", "Na2": "1 O at 2.25 Å, 5 Br (1 at 2.93 and 4 at 3.19 Å) and 4 Na at 3.19 Å [NaOBr₅ octahedron]", "Na3": "2 O at 2.25 Å (180° apart), 4 Br (2 at 3.16 and 2 at 3.20 Å) and 8 Na (6 at 3.19 and 2 at 3.20 Å) [NaO₂Br₄ octahedron]", "O": "6 Na (5 at 2.25 and 1 at 2.28 Å)", "Br1": "12 Na (4 at 3.19 and 8 at 3.20 Å)", "Br2": "9 Na (1 at 2.93, 4 at 3.16 and 4 at 3.19 Å)"}, "lowest_mixture_of_other_formulas": [{"formula": "Na3OBr", "space_group": "Pm-3m", "share_of_atoms": 0.833, "formation_energy_eV_per_atom": -1.559, "structure_is_from": "the Materials Project"}, {"formula": "NaBr", "space_group": "Fm-3m", "share_of_atoms": 0.167, "formation_energy_eV_per_atom": -1.807, "structure_is_from": "the Materials Project"}], "energy_above_that_mixture_meV_per_atom": 1}, "notes_on_the_results": {"notes": ["Through its 2 O and 4 Br, Na1 shares faces with 8 Na, edges with 4 Na, and corners with 22 Na (Na–O/Br–Na 120 to 180°). Through its 1 O and 5 Br, Na2 shares faces with 4 Na, edges with 8 Na, and corners with 17 Na (Na–O/Br–Na 121 to 180°). Through its 2 O and 4 Br, Na3 shares faces with 8 Na, edges with 3 Na, and corners with 18 Na (Na–O/Br–Na 120 to 180°).", "The relaxed crystal is itself among the listed phases, one from OQMD.", "No moments survive from a start with parallel spins.", "The band gap is direct, at Γ."]}, "run_times": {"relaxation_and_ground_state": ["The learned potential PET-MAD, first guess at the structure, which DFT may not use (12 atoms): 12 s on 4 vCPUs (Intel Xeon).", "r²SCAN single point, 2 runs (12 atoms): 7 s (49 k-points, spin-polarised) and 10 s (144 k-points) on 4 vCPUs (AMD EPYC).", "r²SCAN relaxation (12 atoms, 49 k-points, 5 steps): 14 s on 4 vCPUs (AMD EPYC).", "r²SCAN single point with band energies, 2 runs (12 atoms, 49 k-points): 9 s (bands at 3 k-points) and 12 s (bands at 49 k-points) on 4 vCPUs.", "Together these used 4.3 vCPU-minutes."]}}